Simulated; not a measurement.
{"material": "P-3m1 Ta₂C(0001) on Fm-3m Rh(111)", "family": "joints between two conductors", "design": {"substrate": "Rh", "film": "Ta2C", "fit": 1}, "method": "One abrupt interface between two stoichiometric slabs in vacuum, at 0 K, with the film strained to the substrate. Indices are on the axes of each space group's standard setting. Each crystal was relaxed beforehand in r²SCAN+rVV10 in VASP. The learned potential PET-MAD ranked its faces and endings, and with D3 chose the arrangement, and but for magnetic metals and some other magnets set the film's thinning and inner displacements and each slab's far face, which DFT holds as they are. r²SCAN+rVV10 in our DFT code (PAW, 480 eV, dipole correction) relaxed up to 6 Å on each side of the interface, and the same atoms of each slab alone, for up to three pairs of endings. The values are those of the pair with the highest work of separation less the cost of its two cuts, which is the potential's less what the bare slabs gain in DFT.", "check_against_measurements": {"summary": "The works were compared with published values for 30 pairs. The 6 pairs of solid elements, whose values rest on estimated surface energies, were 0.27 J/m² off (root mean square), but the 24 of a metal on a carbide, nitride or boride, mostly measured as liquid drops and then raised by 28% (the median by which the solid metals' calculated surface energies exceed their liquids' measured surface tensions), were 1.3 J/m² too high on average, and their differences hardly beat predicting none (1.15 against 1.26 J/m²). The work functions of 41 faces, nearly all of elements, were 0.31 eV off, and 0.11 eV too low on average. Works between other compounds, and the distance, are unchecked. About a fifth of the library was added after this comparison: most of its magnets, ordered alloys and semimetals, every crystal of over 24 atoms, and those with Pr, Nd or a noble gas.", "properties": {"work of separation": {"bar": "missed, with an error in a change of 1.18 J/m², against a bar of 0.45 and 1.44 for predicting no change", "least_change_taken_as_resolved": "1.45 J/m²"}, "contact potential": {"bar": "missed, with an error in a change of 0.41 eV, against a bar of 0.30 and 0.82 for predicting no change", "least_change_taken_as_resolved": "0.45 eV"}}}, "warnings": ["Nothing tests how far the two crystals would react in time, or whether this interface could be grown. Other faces, endings or oxygen contents can give very different values."], "substrate": {"formula": "Rh", "space_group": "Fm-3m", "lattice_lengths_A": [3.795, 3.795, 3.795], "face": "(111)", "cells_in_the_ending": 1, "outer_planes_before_relaxing": "Rh, Rh at 2.2 Å", "bare_work_function_eV": 5.22}, "film": {"formula": "Ta2C", "space_group": "P-3m1", "lattice_lengths_A": [3.103, 3.103, 4.935], "face": "(0001)", "cells_in_the_ending": 1, "outer_planes_before_relaxing": "Ta, C at 1.3 Å, Ta at 2.5 Å", "on_the_relaxed_bare_face": "each element's outermost atom lies at a depth of 0.0 Å for Ta and 1.2 Å for C", "note": "The lattice lengths are the unstrained crystal's, and the bare levels the strained film's.", "bare_work_function_eV": 5.05}, "fit": "3 cells of Ta₂C(0001) on 4 of Rh(111), with [01-10] along [10-1], in 24.9 Å² and 51 atoms; the film is strained by −0.1% and −0.1% in the plane and +0.2% along its normal", "values": {"work_of_separation_J_per_m2": 6.38, "shortest_distance_across_A": 2.44, "contact_potential_eV": -0.17}, "standard_errors": {}, "definitions": {"work_of_separation_J_per_m2": "The energy to part the interface into two relaxed slabs, with the film still strained.", "shortest_distance_across_A": "The shortest distance between an atom of the substrate and one of the film.", "contact_potential_eV": "The film's work function less the substrate's, on the bare faces that join."}, "search": ["the learned potential PET-MAD, with D3's dispersion, relaxed 32 placings, and has a work of separation of 6.48 J/m² for this one", "Ta₂C ends, before relaxing and in one cell of its face, in Ta, C at 1.3 Å, Ta at 2.5 Å"], "other_endings": [], "bonding": "shortest distance across 2.44 Å (Ta–Rh, the film's atom first); contacts within 1.17 times their covalent radii and 0.7 Å of both atoms' shortest: Ta–Rh 32.1 per nm² at 2.44–3.12 Å", "structure": {"cell_A": [[5.366, 0.0, 0.0], [-2.683, 4.647, 0.0], [0.0, 0.0, 40.32]], "symbols": "Rh Rh Rh Rh Rh Rh Rh Rh Rh Rh Rh Rh Rh Rh Rh Rh Rh Rh Rh Rh Rh Rh Rh Rh Ta C Ta Ta C Ta Ta C Ta Ta C Ta Ta C Ta Ta C Ta Ta C Ta Ta C Ta Ta C Ta", "substrate_atoms": 24, "positions_from_the_learned_potential_A": [[1.34, 0.77, 7.42], [0.0, 1.55, 9.56], [0.01, 0.0, 11.72], [1.34, 0.78, 13.91], [-0.02, 1.56, 16.08], [0.02, 0.03, 18.39], [0.0, 3.1, 7.42], [-1.34, 3.87, 9.56], [-1.34, 2.33, 11.72], [0.01, 3.1, 13.91], [-1.33, 3.9, 16.07], [3.95, 2.39, 18.27], [4.03, 0.77, 7.42], [2.68, 1.55, 9.56], [2.69, 0.0, 11.72], [4.03, 0.77, 13.91], [2.68, 1.55, 16.07], [0.08, 4.63, 18.27], [2.69, 3.1, 7.42], [1.34, 3.87, 9.56], [1.35, 2.33, 11.72], [2.7, 3.1, 13.91], [1.38, 3.85, 16.07], [1.32, 2.27, 18.36], [-1.65, 3.36, 32.9], [0.14, 3.36, 31.63], [-0.76, 1.81, 30.39], [-1.66, 3.36, 27.97], [0.13, 3.36, 26.71], [-0.76, 1.81, 25.46], [-1.65, 3.34, 23.04], [0.13, 3.35, 21.76], [-0.71, 1.77, 20.55], [3.71, 0.26, 32.9], [0.14, 0.26, 31.63], [1.92, 3.36, 30.39], [3.71, 0.26, 27.97], [0.13, 0.26, 26.71], [1.92, 3.36, 25.46], [3.7, 0.25, 23.04], [0.13, 0.25, 21.84], [1.93, 3.36, 20.55], [1.03, 1.81, 32.9], [2.82, 1.81, 31.63], [1.92, 0.26, 30.39], [1.03, 1.81, 27.97], [2.82, 1.81, 26.71], [1.92, 0.26, 25.46], [1.04, 1.81, 23.05], [2.83, 1.8, 21.76], [1.88, 0.27, 20.55]], "relaxed_positions_A": [[1.34, 0.77, 7.42], [0.0, 1.55, 9.56], [0.01, 0.0, 11.72], [1.35, 0.8, 13.91], [-0.01, 1.58, 16.08], [0.03, 0.06, 18.37], [0.0, 3.1, 7.42], [-1.34, 3.87, 9.56], [-1.34, 2.33, 11.72], [0.01, 3.12, 13.91], [-1.29, 3.93, 16.09], [3.97, 2.45, 18.3], [4.03, 0.77, 7.42], [2.68, 1.55, 9.56], [2.69, 0.0, 11.72], [4.04, 0.79, 13.91], [2.7, 1.57, 16.09], [0.12, 4.69, 18.31], [2.69, 3.1, 7.42], [1.34, 3.87, 9.56], [1.35, 2.33, 11.72], [2.7, 3.12, 13.91], [1.39, 3.87, 16.08], [1.32, 2.29, 18.34], [-1.72, 3.23, 32.93], [0.07, 3.23, 31.66], [-0.83, 1.68, 30.42], [-1.72, 3.23, 28.0], [0.07, 3.23, 26.75], [-0.83, 1.68, 25.49], [-1.72, 3.22, 23.05], [0.06, 3.23, 21.79], [-0.8, 1.64, 20.54], [3.65, 0.13, 32.93], [0.07, 0.13, 31.66], [1.86, 3.23, 30.42], [3.64, 0.13, 28.0], [0.07, 0.13, 26.75], [1.85, 3.23, 25.49], [3.63, 0.13, 23.05], [0.06, 0.13, 21.86], [1.87, 3.26, 20.53], [0.96, 1.68, 32.93], [2.75, 1.68, 31.66], [1.86, 0.13, 30.42], [0.96, 1.68, 28.0], [2.75, 1.68, 26.75], [1.85, 0.13, 25.49], [0.97, 1.69, 23.06], [2.75, 1.68, 21.78], [1.8, 0.13, 20.53]], "largest_force_eV_per_A": 0.032}, "run_times": ["structure search with the learned potential PET-MAD and D3 (51 atoms): 80 s on 16 vCPUs (AMD EPYC).", "r²SCAN+rVV10 relaxation of a slab in our DFT code, 3 runs (24 to 51 atoms): 18 to 133 s each on 16 vCPUs (AMD EPYC, Intel Xeon).", "r²SCAN+rVV10 single point of a slab in our DFT code, 3 runs (24 to 51 atoms): 60 to 272 s each on 16 vCPUs (AMD EPYC, Intel Xeon)."]}